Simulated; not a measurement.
{"formula": "V5Mo4Rh", "space_group": "P4/mmm", "property": "electric field gradients and quadrupole couplings", "method": {"name": "r²SCAN", "program": "dft", "known_error": "In our tests on 74 crystals, 83 quadrupole couplings of various elements lay typically 10% from the measured ones, and within 25% four times in five, though small ones can be far off."}, "notes": ["The gradients are for atoms at rest. Vzz is the tensor's principal value of largest size. A coupling is the size of eQVzz/h, for the isotope's tabulated quadrupole moment Q (Stone, IAEA, INDC(NDS)-0833, 2021). A site's number counts its element's sites in the structure's order."], "caution": "Some of these results are doubtful; see the notes after them.", "structure": {"cell": {"a": 3.051, "c": 15.228}, "sites": [["V", "1a", 0, 0, 0], ["V", "2g", 0, 0, 0.2017], ["V", "2g", 0, 0, 0.3979], ["Mo", "2h", 0.5, 0.5, 0.1003], ["Mo", "2h", 0.5, 0.5, 0.3026], ["Rh", "1d", 0.5, 0.5, 0.5]], "relaxed_in": "r²SCAN", "starting_structure": "a calculated one from the Alexandria database"}, "values": {"sites": {"V1": {"Vzz_1e21_V_per_m2": 0.29, "asymmetry": 0.0, "Vzz_axis": "along c", "isotope": "51V", "quadrupole_coupling_size_MHz": 0.361, "highest_NQR_line_MHz": 0.077}, "V2": {"Vzz_1e21_V_per_m2": -0.11, "asymmetry": 0.0, "Vzz_axis": "along c", "isotope": "51V", "quadrupole_coupling_size_MHz": 0.141, "highest_NQR_line_MHz": 0.03}, "V3": {"Vzz_1e21_V_per_m2": 0.41, "asymmetry": 0.0, "Vzz_axis": "along c", "isotope": "51V", "quadrupole_coupling_size_MHz": 0.522, "highest_NQR_line_MHz": 0.112}, "Mo1": {"Vzz_1e21_V_per_m2": -0.53, "asymmetry": 0.0, "isotope": "95Mo", "quadrupole_coupling_size_MHz": 0.282, "highest_NQR_line_MHz": 0.085}, "Mo2": {"Vzz_1e21_V_per_m2": 3.77, "asymmetry": 0.0, "isotope": "95Mo", "quadrupole_coupling_size_MHz": 2.01, "highest_NQR_line_MHz": 0.602}, "Rh": {"Vzz_1e21_V_per_m2": -8.88, "asymmetry": 0.0}}}, "ground_state": {"method": "r²SCAN", "program": "dft", "energy_above_hull_meV_per_atom": 40, "magnetic_order": "none"}, "notes_on_the_results": {"notes": ["At V1, a coarser mesh of k-points changes the gradient by 11%.", "At V2, a coarser mesh of k-points changes the gradient by 9%.", "By Löwdin's projections, V1's d orbitals hold 3.92 electrons, and dxy + dx²−y² − (dxz + dyz)/2 − dz² is −0.01, with z along the axis of Vzz; V2's d orbitals hold 3.90 electrons, and dxy + dx²−y² − (dxz + dyz)/2 − dz² is 0.00, with z along the axis of Vzz; V3's d orbitals hold 3.84 electrons, and dxy + dx²−y² − (dxz + dyz)/2 − dz² is +0.05, with z along the axis of Vzz. These counts move charge from anions to cations, so they compare only between sites with like neighbours, and to about 0.03 electron. A positive imbalance makes Vzz more positive, but uneven p orbitals, which aren't counted, often outweigh it.", "At Mo1, Mo2 and Rh, a coarser mesh of k-points may change the gradient by up to a quarter, or by 0.04 × 10²¹ V/m² where it is small."]}, "run_times": {"this_property": ["r²SCAN single point with electric field gradients (10 atoms, 2,888 k-points): 17 s on 16 vCPUs (AMD EPYC).", "r²SCAN single point with electric field gradients (10 atoms, 1,350 k-points): 43 s on 4 vCPUs (AMD EPYC).", "r²SCAN single point (10 atoms, 676 k-points): 29 s on 4 vCPUs (AMD EPYC).", "Together these used 9.3 vCPU-minutes."]}}